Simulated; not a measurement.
{"material": "amorphous Ti₀.₇Mg₀.₃O₁.₇ on In₂AsP", "family": "amorphous insulators on silicon, germanium and other cubic channels", "design": {"channel": "In2AsP", "host": "Ti", "guest": "Mg", "share": 0.3, "nitrogen": 0}, "what": "one periodic stack of amorphous Ti₀.₇Mg₀.₃O₁.₇ and In₂AsP(001), with two interfaces", "formula": "In48Mg17Ti40As20O109P20", "method": "A stack is periodic, with two abrupt interfaces on In₂AsP(001), and has no native oxide, interlayer, hydrogen or fixed charge. Both of the channel's faces end in In. The insulator has just enough extra anions to take the electrons of the faces' cut bonds. The channel is an unstrained, ordered cell of eight atoms, and not a random alloy. The insulator was melted and quenched between the faces by the learned potential PET-MAD, with every mass set to 25 u, under restraints that keep the channel whole, its back bonds free of anions, the anions apart and the film unpolarised. Then r²SCAN relaxed it for up to about eight steps at one k-point, with the channel's inner planes held, and lined up the two sides by the potentials at their atoms. The insulator's edges are medians over 6 cells of the glass alone, which PET-MAD quenched and r²SCAN relaxed. They are from PBE0 with 1/ε∞ of exact exchange, in one snapshot of PET-MAD's zero-point and 300 K vibrations. The channel's edges are HSE06's at r²SCAN's lattice, with the valence edge raised as spin–orbit coupling raises r²SCAN's. The code is our DFT code, but for the channel's lattice and spin–orbit shift and the glass's ε∞, which are VASP's.", "check_against_measurements": {"summary": "This method failed its check, against internal photoemission from one group on 12 channels and photoemission from seven groups on silicon. Between channels, a change in the insulator's conduction edge over the channel's valence edge was 0.68 eV off (root mean square), where 0.5 was allowed and predicting no change gives 0.70. A change of insulator was 0.69 eV off for electrons, against 0.64, and 0.87 for holes, against 0.92. Without silica, both were about twice as far off as predicting no change. Against internal photoemission, the conduction edges of insulators other than silica lay 0.5 eV too low on silicon, on average, and 0.5 eV too high on germanium. Barriers for holes were 0.7 eV too high on average, and Al₂O₃'s and HfO₂'s on silicon 0.9 to 2.3 eV too high. Nine of the alloy channels weren't compared, SiGe among them. The channel's gap, which the barrier for electrons subtracts, is unchecked, as are the density, the permittivity and the bonds.", "properties": {}}, "caveats": ["The potential feels no long-range field, and it sets where the ions near the interface end up, and so the interface's dipole. Melting eight pairs again in r²SCAN moved their mean barriers by up to 0.7 eV, and the standard errors leave that out.", "A stack has a gap if r²SCAN gives it over 0.3 eV at its one k-point. The others are averaged in, and the mean is unsound if they are the majority.", "By our own rule, a cell is partly crystallised if its cations' strongest Bragg peak is over half a perfect crystal's. Glassy ones have 0.15 to 0.4 of it, and some lie between.", "The hybrid's gaps of these glasses can miss those of real films by about 2 eV either way. Silica's is 9.9 eV against a measured 8.9 (Afanas'ev and Stesmans, 2000)."], "this_stack": {"electron_barrier_ev": 1.899, "hole_barrier_ev": 2.333, "r2scan_gap_at_one_k_point_ev": 1.509}, "mean_of_all_stacks": {"electron_barrier_ev": 2.041, "hole_barrier_ev": 2.195, "percent_with_a_gap": 100.0}, "partly_crystallised": false, "strongest_bragg_peak_of_the_cations": 0.272, "mean_atom_of_the_channel_faces": {"bonds_to_insulator_anions": 2.438, "bonds_to_insulator_cations": 0.438, "bonds_along_the_face": 0.0, "share_with_under_four_bonds": 0.0}, "largest_force_left_ev_angstrom": 0.246, "quench_ps": 14.7, "structure_from_learned_potential": {"lattice_angstrom": [[12.012, 0.0, 0.0], [0.0, 12.012, 0.0], [0.0, 0.0, 31.677]], "sites_fractional": [["In", 0.9971, 0.0276, 0.4799], ["In", 0.26, 0.2261, 0.4742], ["In", 0.0522, 0.5189, 0.4731], ["In", 0.2584, 0.7831, 0.467], ["In", 0.5204, 0.0048, 0.4742], ["In", 0.7344, 0.2533, 0.4686], ["In", 0.4576, 0.4642, 0.4811], ["In", 0.7881, 0.7806, 0.4691], ["P", 0.1436, 0.3721, 0.4274], ["As", 0.3881, 0.1186, 0.4235], ["P", 0.1152, 0.8959, 0.4274], ["As", 0.3789, 0.6266, 0.4302], ["P", 0.6148, 0.3903, 0.4297], ["As", 0.8742, 0.1345, 0.4249], ["P", 0.6374, 0.8794, 0.4268], ["As", 0.8927, 0.6227, 0.4288], ["In", 0.0109, 0.2581, 0.3799], ["In", 0.247, 0.0028, 0.3786], ["In", 0.0096, 0.7554, 0.3795], ["In", 0.252, 0.5053, 0.3791], ["In", 0.508, 0.2561, 0.3792], ["In", 0.7496, 0.005, 0.3778], ["In", 0.5093, 0.7509, 0.381], ["In", 0.7488, 0.5058, 0.381], ["P", 0.125, 0.125, 0.3318], ["As", 0.375, 0.375, 0.3318], ["P", 0.125, 0.625, 0.3318], ["As", 0.375, 0.875, 0.3318], ["P", 0.625, 0.125, 0.3318], ["As", 0.875, 0.375, 0.3318], ["P", 0.625, 0.625, 0.3318], ["As", 0.875, 0.875, 0.3318], ["In", 0.004, 0.0, 0.2844], ["In", 0.246, 0.25, 0.2844], ["In", 0.004, 0.5, 0.2844], ["In", 0.246, 0.75, 0.2844], ["In", 0.504, 0.0, 0.2844], ["In", 0.746, 0.25, 0.2844], ["In", 0.504, 0.5, 0.2844], ["In", 0.746, 0.75, 0.2844], ["P", 0.125, 0.375, 0.237], ["As", 0.375, 0.125, 0.237], ["P", 0.125, 0.875, 0.237], ["As", 0.375, 0.625, 0.237], ["P", 0.625, 0.375, 0.237], ["As", 0.875, 0.125, 0.237], ["P", 0.625, 0.875, 0.237], ["As", 0.875, 0.625, 0.237], ["In", 0.004, 0.25, 0.1896], ["In", 0.246, 0.0, 0.1896], ["In", 0.004, 0.75, 0.1896], ["In", 0.246, 0.5, 0.1896], ["In", 0.504, 0.25, 0.1896], ["In", 0.746, 0.0, 0.1896], ["In", 0.504, 0.75, 0.1896], ["In", 0.746, 0.5, 0.1896], ["P", 0.125, 0.125, 0.1422], ["As", 0.375, 0.375, 0.1422], ["P", 0.125, 0.625, 0.1422], ["As", 0.375, 0.875, 0.1422], ["P", 0.625, 0.125, 0.1422], ["As", 0.875, 0.375, 0.1422], ["P", 0.625, 0.625, 0.1422], ["As", 0.875, 0.875, 0.1422], ["In", 0.0114, 0.9956, 0.0947], ["In", 0.2468, 0.2469, 0.0939], ["In", 0.0091, 0.4985, 0.0935], ["In", 0.245, 0.7413, 0.0927], ["In", 0.5074, 0.999, 0.098], ["In", 0.7504, 0.2424, 0.0933], ["In", 0.5062, 0.4973, 0.0932], ["In", 0.7531, 0.7406, 0.0963], ["P", 0.1124, 0.3557, 0.0459], ["As", 0.389, 0.1237, 0.0491], ["P", 0.1217, 0.8646, 0.046], ["As", 0.3635, 0.6009, 0.0403], ["P", 0.628, 0.3708, 0.0458], ["As", 0.8804, 0.1126, 0.0459], ["P", 0.6155, 0.8609, 0.0547], ["As", 0.8919, 0.6367, 0.0475], ["In", 0.9675, 0.2539, 0.9901], ["In", 0.2696, 0.978, 0.0084], ["In", 0.9806, 0.7805, 0.985], ["In", 0.255, 0.4369, 0.9952], ["In", 0.509, 0.2446, 0.9951], ["In", 0.7462, 0.9685, 0.0079], ["In", 0.4803, 0.7599, 0.0062], ["In", 0.7773, 0.4836, 0.0084], ["O", 0.9831, 0.8695, 0.5884], ["O", 0.7544, 0.682, 0.7229], ["O", 0.7763, 0.6375, 0.634], ["O", 0.7611, 0.4491, 0.7117], ["O", 0.8789, 0.6188, 0.5652], ["O", 0.0718, 0.5195, 0.876], ["Mg", 0.8928, 0.4591, 0.7501], ["Ti", 0.9318, 0.4242, 0.8383], ["Mg", 0.4807, 0.4964, 0.6627], ["Mg", 0.3435, 0.1065, 0.7363], ["O", 0.843, 0.318, 0.5159], ["O", 0.153, 0.9924, 0.8101], ["O", 0.1411, 0.6597, 0.4958], ["Mg", 0.6233, 0.8855, 0.5907], ["Mg", 0.2671, 0.1117, 0.8289], ["O", 0.361, 0.7604, 0.7043], ["Mg", 0.1097, 0.6745, 0.8975], ["O", 0.5715, 0.6242, 0.6827], ["O", 0.9965, 0.3086, 0.8761], ["Ti", 0.0599, 0.0255, 0.7632], ["Ti", 0.7423, 0.1239, 0.6408], ["Ti", 0.4428, 0.6265, 0.5726], ["Ti", 0.1297, 0.8832, 0.5977], ["O", 0.9793, 0.5733, 0.7142], ["Ti", 0.4735, 0.245, 0.6655], ["O", 0.472, 0.4962, 0.5472], ["O", 0.9863, 0.6705, 0.936], ["Ti", 0.6838, 0.0119, 0.851], ["O", 0.6319, 0.0533, 0.9019], ["O", 0.3939, 0.1464, 0.6351], ["O", 0.3407, 0.8291, 0.8081], ["O", 0.499, 0.007, 0.5423], ["O", 0.7999, 0.1599, 0.8619], ["Mg", 0.4754, 0.7367, 0.6606], ["O", 0.3669, 0.9772, 0.6899], ["Ti", 0.6777, 0.3227, 0.7066], ["Ti", 0.555, 0.7266, 0.8543], ["O", 0.8037, 0.9247, 0.8491], ["O", 0.0305, 0.2584, 0.5756], ["O", 0.2551, 0.0738, 0.9528], ["O", 0.049, 0.1805, 0.7547], ["O", 0.2527, 0.2226, 0.7817], ["Mg", 0.3978, 0.3418, 0.568], ["O", 0.23, 0.534, 0.5696], ["Ti", 0.2011, 0.6711, 0.5495], ["O", 0.7062, 0.488, 0.5555], ["Ti", 0.4446, 0.9911, 0.6394], ["O", 0.6514, 0.1022, 0.9857], ["O", 0.7003, 0.6889, 0.5123], ["O", 0.8521, 0.2121, 0.6663], ["O", 0.5273, 0.3637, 0.7115], ["O", 0.3539, 0.9288, 0.6006], ["Ti", 0.8589, 0.9499, 0.6851], ["Ti", 0.123, 0.0106, 0.9199], ["Ti", 0.679, 0.37, 0.5939], ["O", 0.3603, 0.3388, 0.5053], ["O", 0.8491, 0.1791, 0.9427], ["O", 0.7692, 0.5891, 0.955], ["O", 0.2331, 0.2192, 0.881], ["O", 0.6369, 0.4544, 0.637], ["Mg", 0.9239, 0.7236, 0.7289], ["Ti", 0.6868, 0.7789, 0.7593], ["O", 0.8121, 0.8383, 0.9685], ["O", 0.3905, 0.6149, 0.6275], ["O", 0.2327, 0.9285, 0.8903], ["O", 0.7123, 0.9945, 0.5527], ["O", 0.1128, 0.4591, 0.6403], ["O", 0.7149, 0.0366, 0.6903], ["O", 0.4527, 0.7827, 0.8902], ["O", 0.5924, 0.0636, 0.6153], ["O", 0.1102, 0.1557, 0.5015], ["Ti", 0.6896, 0.1631, 0.9348], ["Ti", 0.3727, 0.3859, 0.7364], ["O", 0.8357, 0.0027, 0.6282], ["O", 0.2009, 0.8641, 0.5436], ["Mg", 0.8031, 0.1908, 0.7981], ["O", 0.0165, 0.4621, 0.5335], ["O", 0.859, 0.3473, 0.7987], ["O", 0.1916, 0.7808, 0.7491], ["O", 0.1911, 0.0093, 0.7309], ["Ti", 0.7265, 0.7242, 0.939], ["O", 0.3505, 0.7062, 0.5391], ["O", 0.2391, 0.2795, 0.5833], ["Ti", 0.3714, 0.5158, 0.8246], ["O", 0.3852, 0.5266, 0.7162], ["O", 0.8475, 0.3776, 0.596], ["Ti", 0.928, 0.1734, 0.8918], ["Mg", 0.1083, 0.5752, 0.8138], ["O", 0.1009, 0.3943, 0.8124], ["Ti", 0.137, 0.3064, 0.7673], ["O", 0.3443, 0.2958, 0.9724], ["Ti", 0.6316, 0.0619, 0.7389], ["O", 0.9179, 0.0836, 0.5416], ["O", 0.4868, 0.5899, 0.8479], ["O", 0.2501, 0.7026, 0.9234], ["O", 0.2853, 0.4528, 0.864], ["Mg", 0.902, 0.7395, 0.6171], ["O", 0.19, 0.6083, 0.6927], ["O", 0.5958, 0.7377, 0.96], ["O", 0.8413, 0.4999, 0.8733], ["O", 0.2701, 0.592, 0.7899], ["O", 0.7481, 0.1966, 0.5849], ["O", 0.412, 0.3618, 0.6355], ["O", 0.5699, 0.7071, 0.5826], ["O", 0.1404, 0.7152, 0.6005], ["O", 0.0675, 0.9124, 0.9535], ["Ti", 0.9895, 0.2038, 0.6955], ["Ti", 0.246, 0.885, 0.702], ["O", 0.969, 0.0366, 0.7056], ["O", 0.0127, 0.0512, 0.8825], ["O", 0.802, 0.7552, 0.7971], ["O", 0.3681, 0.8636, 0.9736], ["Ti", 0.8509, 0.9392, 0.5595], ["O", 0.5407, 0.8742, 0.6441], ["O", 0.1711, 0.3822, 0.9367], ["O", 0.6242, 0.1459, 0.4987], ["O", 0.9036, 0.4072, 0.9738], ["Ti", 0.3356, 0.9617, 0.5426], ["O", 0.7179, 0.2193, 0.7431], ["Mg", 0.255, 0.2494, 0.6456], ["O", 0.2936, 0.1026, 0.5336], ["Ti", 0.288, 0.6499, 0.7318], ["O", 0.9107, 0.8128, 0.6759], ["Ti", 0.1546, 0.16, 0.5605], ["O", 0.5704, 0.9131, 0.7497], ["O", 0.5614, 0.2774, 0.5704], ["O", 0.4139, 0.4, 0.7907], ["O", 0.5665, 0.9056, 0.8397], ["O", 0.6354, 0.2465, 0.6568], ["O", 0.1228, 0.732, 0.8377], ["O", 0.6698, 0.0777, 0.7982], ["Ti", 0.1518, 0.3891, 0.8789], ["Ti", 0.0881, 0.4796, 0.6954], ["Ti", 0.8906, 0.2276, 0.5592], ["O", 0.515, 0.1281, 0.7167], ["Ti", 0.2309, 0.2219, 0.9381], ["O", 0.3716, 0.9026, 0.4894], ["O", 0.139, 0.0416, 0.5929], ["O", 0.6959, 0.7071, 0.8787], ["Ti", 0.6059, 0.122, 0.5583], ["Mg", 0.9133, 0.5242, 0.9292], ["O", 0.078, 0.1776, 0.946], ["Ti", 0.1873, 0.8356, 0.8049], ["Ti", 0.8691, 0.9126, 0.7953], ["Ti", 0.7192, 0.6606, 0.5657], ["O", 0.888, 0.8915, 0.5043], ["O", 0.5746, 0.7298, 0.7937], ["Ti", 0.7111, 0.5809, 0.6782], ["O", 0.9123, 0.0566, 0.7908], ["O", 0.7726, 0.8078, 0.5819], ["O", 0.0034, 0.8671, 0.7724], ["O", 0.9423, 0.5558, 0.8021], ["Ti", 0.3259, 0.8233, 0.9174], ["O", 0.106, 0.2109, 0.6653], ["O", 0.3424, 0.2535, 0.7033], ["O", 0.7884, 0.9062, 0.7438], ["O", 0.0046, 0.3569, 0.7203], ["Mg", 0.8176, 0.6359, 0.8391], ["Ti", 0.4665, 0.9127, 0.7957], ["O", 0.2081, 0.4108, 0.732], ["Mg", 0.1215, 0.404, 0.5798], ["O", 0.5976, 0.277, 0.94], ["Ti", 0.8702, 0.4724, 0.5525], ["Mg", 0.2212, 0.5918, 0.6313], ["O", 0.3976, 0.044, 0.7941], ["O", 0.1659, 0.8738, 0.6563]]}, "structure_after_r2scan": {"lattice_angstrom": [[12.012, 0.0, 0.0], [0.0, 12.012, 0.0], [0.0, 0.0, 31.677]], "sites_fractional": [["In", 0.9968, 0.0204, 0.4803], ["In", 0.255, 0.226, 0.4739], ["In", 0.0442, 0.517, 0.4727], ["In", 0.2573, 0.7775, 0.4681], ["In", 0.5132, 0.0015, 0.4738], ["In", 0.7325, 0.2506, 0.4668], ["In", 0.4558, 0.4625, 0.4818], ["In", 0.7835, 0.7773, 0.469], ["P", 0.1386, 0.3714, 0.4275], ["As", 0.3846, 0.1188, 0.4234], ["P", 0.1152, 0.8918, 0.4279], ["As", 0.3777, 0.6238, 0.4306], ["P", 0.612, 0.3893, 0.4295], ["As", 0.8738, 0.1294, 0.4256], ["P", 0.6335, 0.8773, 0.427], ["As", 0.888, 0.6212, 0.4285], ["In", 0.0081, 0.2551, 0.38], ["In", 0.2449, 0.001, 0.3788], ["In", 0.0081, 0.7536, 0.3798], ["In", 0.2497, 0.5033, 0.3795], ["In", 0.5064, 0.2545, 0.3791], ["In", 0.7477, 0.0029, 0.3782], ["In", 0.5068, 0.7483, 0.381], ["In", 0.7466, 0.5039, 0.3807], ["P", 0.125, 0.125, 0.3318], ["As", 0.375, 0.375, 0.3318], ["P", 0.125, 0.625, 0.3318], ["As", 0.375, 0.875, 0.3318], ["P", 0.625, 0.125, 0.3318], ["As", 0.875, 0.375, 0.3318], ["P", 0.625, 0.625, 0.3318], ["As", 0.875, 0.875, 0.3318], ["In", 0.004, 0.0, 0.2844], ["In", 0.246, 0.25, 0.2844], ["In", 0.004, 0.5, 0.2844], ["In", 0.246, 0.75, 0.2844], ["In", 0.504, 0.0, 0.2844], ["In", 0.746, 0.25, 0.2844], ["In", 0.504, 0.5, 0.2844], ["In", 0.746, 0.75, 0.2844], ["P", 0.125, 0.375, 0.237], ["As", 0.375, 0.125, 0.237], ["P", 0.125, 0.875, 0.237], ["As", 0.375, 0.625, 0.237], ["P", 0.625, 0.375, 0.237], ["As", 0.875, 0.125, 0.237], ["P", 0.625, 0.875, 0.237], ["As", 0.875, 0.625, 0.237], ["In", 0.004, 0.25, 0.1896], ["In", 0.246, 0.0, 0.1896], ["In", 0.004, 0.75, 0.1896], ["In", 0.246, 0.5, 0.1896], ["In", 0.504, 0.25, 0.1896], ["In", 0.746, 0.0, 0.1896], ["In", 0.504, 0.75, 0.1896], ["In", 0.746, 0.5, 0.1896], ["P", 0.125, 0.125, 0.1422], ["As", 0.375, 0.375, 0.1422], ["P", 0.125, 0.625, 0.1422], ["As", 0.375, 0.875, 0.1422], ["P", 0.625, 0.125, 0.1422], ["As", 0.875, 0.375, 0.1422], ["P", 0.625, 0.625, 0.1422], ["As", 0.875, 0.875, 0.1422], ["In", 0.0096, 0.9963, 0.0937], ["In", 0.2451, 0.2484, 0.0935], ["In", 0.0075, 0.5018, 0.0931], ["In", 0.2421, 0.7444, 0.0925], ["In", 0.502, 0.0043, 0.0973], ["In", 0.7483, 0.2439, 0.0933], ["In", 0.5043, 0.4988, 0.0932], ["In", 0.7482, 0.7462, 0.0956], ["P", 0.1129, 0.3606, 0.0452], ["As", 0.3877, 0.1303, 0.047], ["P", 0.1172, 0.8632, 0.0448], ["As", 0.3609, 0.6015, 0.041], ["P", 0.6238, 0.3708, 0.0456], ["As", 0.8763, 0.1159, 0.0453], ["P", 0.6134, 0.8696, 0.0532], ["As", 0.888, 0.6419, 0.047], ["In", 0.9636, 0.2653, 0.9921], ["In", 0.2649, 0.9829, 0.0094], ["In", 0.9567, 0.7876, 0.9843], ["In", 0.2556, 0.4403, 0.9931], ["In", 0.5117, 0.2472, 0.9913], ["In", 0.7343, 0.9848, 0.0041], ["In", 0.4751, 0.7634, 0.008], ["In", 0.7696, 0.4886, 0.0091], ["O", 0.9747, 0.8766, 0.5913], ["O", 0.7329, 0.6906, 0.7243], ["O", 0.7644, 0.6431, 0.6364], ["O", 0.7405, 0.4507, 0.7142], ["O", 0.8707, 0.6177, 0.5679], ["O", 0.063, 0.5312, 0.8767], ["Mg", 0.8738, 0.4655, 0.7512], ["Ti", 0.9186, 0.4308, 0.8384], ["Mg", 0.4723, 0.496, 0.6615], ["Mg", 0.3254, 0.1133, 0.7366], ["O", 0.8335, 0.3148, 0.5161], ["O", 0.1397, 0.0088, 0.8139], ["O", 0.1319, 0.659, 0.4949], ["Mg", 0.6142, 0.8868, 0.592], ["Mg", 0.2541, 0.131, 0.8276], ["O", 0.3408, 0.7641, 0.7055], ["Mg", 0.0938, 0.6892, 0.8975], ["O", 0.5572, 0.6242, 0.6815], ["O", 0.9904, 0.3198, 0.8762], ["Ti", 0.0432, 0.0418, 0.7693], ["Ti", 0.7117, 0.1186, 0.6406], ["Ti", 0.4339, 0.6315, 0.5719], ["Ti", 0.1225, 0.8895, 0.5977], ["O", 0.9558, 0.5805, 0.7139], ["Ti", 0.4513, 0.255, 0.6625], ["O", 0.4628, 0.5001, 0.5474], ["O", 0.9618, 0.6884, 0.9316], ["Ti", 0.6445, 0.0079, 0.8522], ["O", 0.6048, 0.0789, 0.8986], ["O", 0.3843, 0.1427, 0.6315], ["O", 0.314, 0.8398, 0.8019], ["O", 0.4901, 0.0127, 0.5418], ["O", 0.7869, 0.1885, 0.8694], ["Mg", 0.4567, 0.7368, 0.6627], ["O", 0.3431, 0.9821, 0.6891], ["Ti", 0.6813, 0.3128, 0.7026], ["Ti", 0.5334, 0.7219, 0.8557], ["O", 0.775, 0.9322, 0.851], ["O", 0.0194, 0.2586, 0.5746], ["O", 0.2366, 0.0751, 0.9532], ["O", 0.0287, 0.1937, 0.7568], ["O", 0.2378, 0.2313, 0.778], ["Mg", 0.3867, 0.3405, 0.5673], ["O", 0.2154, 0.5296, 0.5703], ["Ti", 0.1899, 0.6632, 0.5489], ["O", 0.6985, 0.4881, 0.5558], ["Ti", 0.4265, 0.9891, 0.6398], ["O", 0.6445, 0.117, 0.9793], ["O", 0.6985, 0.6913, 0.5141], ["O", 0.8118, 0.2349, 0.6752], ["O", 0.5047, 0.3629, 0.7071], ["O", 0.339, 0.9257, 0.5996], ["Ti", 0.8396, 0.9613, 0.6896], ["Ti", 0.0968, 0.0131, 0.9255], ["Ti", 0.671, 0.3685, 0.5937], ["O", 0.3533, 0.3404, 0.5051], ["O", 0.844, 0.1913, 0.9458], ["O", 0.7531, 0.5941, 0.9561], ["O", 0.2254, 0.2228, 0.8805], ["O", 0.6348, 0.4516, 0.6378], ["Mg", 0.9021, 0.727, 0.7338], ["Ti", 0.6735, 0.7879, 0.7622], ["O", 0.7874, 0.8433, 0.9672], ["O", 0.3786, 0.6191, 0.626], ["O", 0.1904, 0.9024, 0.9024], ["O", 0.7058, 0.9935, 0.552], ["O", 0.0855, 0.4717, 0.6386], ["O", 0.6917, 0.0393, 0.6923], ["O", 0.4167, 0.77, 0.8876], ["O", 0.5854, 0.0559, 0.6143], ["O", 0.1023, 0.1549, 0.5001], ["Ti", 0.6886, 0.1854, 0.9273], ["Ti", 0.3585, 0.3862, 0.732], ["O", 0.8246, 0.0129, 0.633], ["O", 0.1828, 0.8873, 0.5418], ["Mg", 0.7784, 0.2005, 0.8042], ["O", 0.0066, 0.4625, 0.5332], ["O", 0.8427, 0.3538, 0.7998], ["O", 0.1621, 0.7781, 0.7476], ["O", 0.17, 0.0083, 0.7343], ["Ti", 0.7078, 0.7272, 0.9385], ["O", 0.335, 0.7075, 0.5378], ["O", 0.2256, 0.2768, 0.5838], ["Ti", 0.3592, 0.5133, 0.8215], ["O", 0.3659, 0.5302, 0.7125], ["O", 0.8388, 0.3754, 0.596], ["Ti", 0.9232, 0.1864, 0.8957], ["Mg", 0.0957, 0.5818, 0.8138], ["O", 0.0874, 0.4047, 0.8117], ["Ti", 0.1208, 0.3187, 0.7659], ["O", 0.3412, 0.2948, 0.9696], ["Ti", 0.6116, 0.0696, 0.7421], ["O", 0.9141, 0.0803, 0.5424], ["O", 0.4762, 0.5832, 0.8456], ["O", 0.2273, 0.6875, 0.932], ["O", 0.2747, 0.4535, 0.8614], ["Mg", 0.8857, 0.7527, 0.6236], ["O", 0.1692, 0.6138, 0.6913], ["O", 0.5731, 0.7385, 0.9565], ["O", 0.8297, 0.5075, 0.8737], ["O", 0.2564, 0.5945, 0.7891], ["O", 0.7384, 0.1961, 0.586], ["O", 0.4092, 0.3687, 0.6298], ["O", 0.5616, 0.7094, 0.5816], ["O", 0.1416, 0.7248, 0.5988], ["O", 0.0204, 0.9417, 0.9628], ["Ti", 0.961, 0.2144, 0.6991], ["Ti", 0.2239, 0.8865, 0.7039], ["O", 0.9443, 0.0511, 0.7112], ["O", 0.9958, 0.0576, 0.8847], ["O", 0.7998, 0.7611, 0.7964], ["O", 0.3567, 0.8612, 0.9754], ["Ti", 0.8443, 0.9383, 0.5585], ["O", 0.5236, 0.8728, 0.6444], ["O", 0.1663, 0.3871, 0.9366], ["O", 0.621, 0.1432, 0.497], ["O", 0.8989, 0.4181, 0.9742], ["Ti", 0.3237, 0.9659, 0.5418], ["O", 0.6938, 0.2219, 0.7465], ["Mg", 0.2225, 0.192, 0.6426], ["O", 0.2862, 0.1081, 0.5326], ["Ti", 0.2686, 0.6492, 0.7311], ["O", 0.8915, 0.8231, 0.682], ["Ti", 0.1441, 0.1619, 0.559], ["O", 0.5522, 0.9164, 0.7533], ["O", 0.5547, 0.2755, 0.5674], ["O", 0.3993, 0.4004, 0.7865], ["O", 0.532, 0.9037, 0.8431], ["O", 0.6108, 0.2421, 0.6548], ["O", 0.109, 0.7391, 0.8366], ["O", 0.6448, 0.087, 0.8034], ["Ti", 0.1392, 0.4005, 0.8797], ["Ti", 0.0657, 0.4886, 0.6939], ["Ti", 0.88, 0.2247, 0.5592], ["O", 0.494, 0.1281, 0.72], ["Ti", 0.2225, 0.2246, 0.937], ["O", 0.3655, 0.9023, 0.4901], ["O", 0.1423, 0.0566, 0.599], ["O", 0.6779, 0.7101, 0.8784], ["Ti", 0.5987, 0.1237, 0.5551], ["Mg", 0.8986, 0.5357, 0.9295], ["O", 0.0658, 0.1887, 0.9445], ["Ti", 0.1578, 0.8451, 0.8017], ["Ti", 0.8515, 0.9258, 0.8003], ["Ti", 0.7148, 0.6623, 0.5676], ["O", 0.883, 0.8876, 0.5048], ["O", 0.5695, 0.7296, 0.7969], ["Ti", 0.6977, 0.5837, 0.6801], ["O", 0.8947, 0.0706, 0.7966], ["O", 0.7651, 0.8112, 0.5843], ["O", 0.9928, 0.8844, 0.7787], ["O", 0.9285, 0.5618, 0.8024], ["Ti", 0.302, 0.8084, 0.9228], ["O", 0.072, 0.2115, 0.6662], ["O", 0.3175, 0.2525, 0.6979], ["O", 0.769, 0.9224, 0.7497], ["O", 0.9853, 0.3663, 0.7213], ["Mg", 0.8033, 0.6438, 0.84], ["Ti", 0.4407, 0.921, 0.7961], ["O", 0.1893, 0.4178, 0.729], ["Mg", 0.1077, 0.402, 0.5817], ["O", 0.6032, 0.3001, 0.9375], ["Ti", 0.8613, 0.4724, 0.5533], ["Mg", 0.2086, 0.5941, 0.6312], ["O", 0.3801, 0.055, 0.7956], ["O", 0.1483, 0.8787, 0.6571]]}, "definitions": "The barrier for holes is the channel's valence edge less the insulator's, and that for electrons is the insulator's conduction edge less the channel's. By our own rule, the glass's valence edge passes over one filled level for every 20 anions, which in oxides usually puts it 0.2 to 0.7 eV under the highest, and with nitrogen can put it further. Its conduction edge passes over up to as many empty levels that are spread over fewer than ten atoms.", "run_times": ["r²SCAN and HSE06 on the channel's crystal in our DFT code (8 atoms): 118 s on 16 vCPUs (AMD EPYC).", "melt, quench and vibrations of the glass with PET-MAD, 6 runs (108 atoms): 1,388 to 2,891 s each on 4 vCPUs (AMD EPYC, Intel Xeon).", "r²SCAN relaxation of the glass in our DFT code, 6 runs (108 atoms): 123 to 564 s each on 16 vCPUs (AMD EPYC).", "levels of the glass in our DFT code, once with HSE06 and twice with dielectric-dependent PBE0, 6 runs (108 atoms): 455 to 733 s each on 16 vCPUs (AMD EPYC, Intel Xeon).", "melt and quench of the insulator on the channel with PET-MAD, 10 runs (254 atoms): 602 to 1,450 s each on 16 vCPUs (AMD EPYC, Intel Xeon).", "r²SCAN relaxation of the stack in our DFT code, 10 runs (254 atoms): 423 to 854 s each on 16 vCPUs (AMD EPYC, Intel Xeon)."]}